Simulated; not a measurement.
{"formula": "Sr2YPt9", "space_group": "R-3m", "property": "plasma frequency and Fermi velocity", "method": {"name": "r²SCAN", "program": "The DFT code and BoltzTraP2 26.3.1", "known_error": "In our tests on 28 metals, its plasma frequencies missed the measured ones by 13% in the median and were mostly too high, most of all in the magnets Fe and FeSn, at 1.7 and 2.6 times the measured."}, "notes": ["BoltzTraP2 interpolated the bands from 290 irreducible k-points. The sums over the Fermi surface are at 300 K, without spin–orbit coupling. The plasma frequency is Drude's, unscreened. All electrons are taken to have one mean free path λ, which isn't calculated. Correlations that make electrons heavier are left out."], "values": {"plasma_frequency_eV": 3.39, "rms_fermi_velocity_1e5_m_per_s": 3.8, "resistivity_times_mean_free_path_1e-16_ohm_m2": 17.5, "lowest_plasma_frequency_eV": 2.66, "highest_plasma_frequency_eV": 3.7, "resistivity_times_mean_free_path_along_best_axis_1e-16_ohm_m2": 14.6, "resistivity_times_mean_free_path_along_worst_axis_1e-16_ohm_m2": 29.4}, "structure": {"cell": {"a": 5.4, "c": 26.991}, "sites": [["Sr", "6c", 0, 0, 0.1417], ["Y", "3a", 0, 0, 0], ["Pt", "3b", 0, 0, 0.5], ["Pt", "6c", 0, 0, 0.3325], ["Pt", "18h", 0.166, 0.834, 0.2509]], "relaxed_in": "r²SCAN", "starting_structure": "a calculated one from the Alexandria database"}, "ground_state": {"method": "r²SCAN", "program": "dft", "energy_above_hull_meV_per_atom": 51, "magnetic_order": "none"}, "notes_on_the_results": {"notes": ["The plasma frequency is 3.70 eV in the ab plane and 2.66 along c, with a root mean square of 3.39. On their own k-mesh, these sums have 0.58 states per eV and atom at the Fermi level.", "The resistivity times λ is 14.6 × 10⁻¹⁶ Ω m² in the ab plane and 29.4 along c, with a harmonic mean of 17.5."]}, "run_times": {"this_property": ["r²SCAN single point with band energies, 5 runs (12 atoms, 242 k-points): from 14 s (bands at 48 k-points) to 52 s (bands at 290 k-points) on 16 vCPUs (Intel Xeon), summing to 2.7 min.", "BoltzTraP2, band interpolation and Boltzmann transport, 3 runs (12 atoms, 7 bands): from 3 s (48 irreducible k-points) to 4 s (290 irreducible k-points) on 4 vCPUs (AMD EPYC), summing to 10 s.", "Together these used 44 vCPU-minutes."]}}